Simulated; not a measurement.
{"formula": "ScAg3Au", "space_group": "Cm", "property": "optical response and colour of a metal", "method": {"name": "r²SCAN", "program": "dft", "known_error": "In our tests on 21 metals, its reflectance near 633 nm missed the measured one by 4 percentage points in the median, but by 19 to 28 in copper, TiN and AuAl₂, and in an earlier test by 38 in VN."}, "notes": ["The spectrum is that of independent particles, without local fields or spin–orbit coupling. The free electrons' damping isn't calculated, but taken as 0.1 eV. The transitions between bands are smeared by 0.1 eV, and their lifetimes, which would smooth peaks and dips, are left out.", "A reflectance is a flat surface's at normal incidence, and the colour is that of its mirror reflection in daylight. They and ε are means over polarisations. The film is free-standing and has that mean ε, and the sunlight is AM1.5G. The sphere is far smaller than the wavelength, and a value for a range is a mean over photon energy. The dip is the lowest clear local minimum from 390 to 750 nm, and its place is only rough.", "r²SCAN puts the filled d bands of Ag and Au too high, so any transitions from them begin too low, in a true metal by some tenths of an eV.", "The lowest plasmon is taken as the first energy at which ε₁ rises through zero with an ε₂ under 2, or under 5 if that zero is sharp. The strongest peak of energy loss can lie far higher. Over 8 eV ε₁ often grazes zero, so the plasmon can be many eV wide, and another zero could have counted. Its energy hasn't been tested against measurement."], "structure": {"cell": {"a": 9.24, "b": 4.068, "c": 6.564, "beta": 134.12}, "sites": [["Sc", "2a", 0, 0, 0], ["Ag", "2a", 0.197, 0, 0.5894], ["Ag", "2a", 0.5925, 0, 0.7839], ["Ag", "2a", 0.7996, 0, 0.3936], ["Au", "2a", 0.3932, 0, 0.1805]], "relaxed_in": "r²SCAN", "starting_structure": "a calculated one from the Open Quantum Materials Database"}, "values": {"unscreened_plasma_energy_of_free_electrons_eV": 4.37, "polarisation_of_plasmon_and_onset": "none, as they are those of the mean ε", "lowest_plasmon_eV": 9.17, "interband_onset_eV": null, "reflectance_percent": {"450 nm": 51, "550 nm": 55, "633 nm": 60, "650 nm": 61}, "permittivity_at_633_nm": {"ε1": -5.6, "ε2": 21}, "dip_in_reflectance": {"wavelength_nm": 420, "reflectance_percent": 46}, "interband_ε2": {"0.5 eV": 16, "0.75 eV": 11, "1 eV": 16, "1.25 eV": 35, "1.5 eV": 42, "2 eV": 19, "3 eV": 12, "5 eV": 6.6}, "plasmonic_quality_−ε1/ε2_at_633_nm": 0.27, "colour_CIELAB": {"L*": 80, "a*": -1, "b*": 4, "C*": 5}, "sunlight_absorbed_by_an_opaque_piece_percent": 42, "daylight_through_a_10_nm_film_percent": 24, "width_of_hyperbolic_range_eV": 0.0, "absorption_of_a_small_sphere_in_water_um2_per_um3": {"400 to 700 nm": 17, "700 to 1350 nm": 3.7}, "mean_interband_ε2_from_800_to_2500_nm": 24}, "ground_state": {"method": "r²SCAN", "program": "dft", "energy_above_hull_meV_per_atom": 44, "magnetic_order": "none"}, "notes_on_the_results": {"notes": ["The mean ε₁ first rises through zero at 0.81 eV, but with an ε₂ of 15 that is too damped to count as a plasmon. The lowest zero that is sharp, or has little loss, is the plasmon at 9.17 eV.", "Up to 8 eV, the mean ε₂ of the transitions between bands has a local peak of 47 at 1.4 eV. It is already over 1 at 0.3 eV, the lowest energy that is looked at, so no onset is given. A clear window, in which it stays under 1 just above the plasmon, is looked for only where the plasmon lies under 5 eV.", "At 633 nm, depending on the polarisation, the reflectance runs from 55 to 64%, a contrast of 9 points.", "The absorption of a small sphere of it in water has no strong, clear peak between 0.5 and 5 eV, but rises to 75 μm² per μm³ by 5 eV. The sphere's plasmon needs ε₁ near −3.5 and a small ε₂.", "From 2.88 eV to 3.11 eV, ε₁ is negative for one polarisation and positive for another, and that is the widest of several such stretches. But to count as hyperbolic it has to be larger in size than ε₂ in both, and no such range is 0.05 eV wide. Within that stretch it comes nearest at 2.99 eV, where ε is −2.0 + 13i at 57° from c and 2.0 + 12i along b."]}, "run_times": {"this_property": ["r²SCAN single point with independent-particle optics (5 atoms, 768 k-points, 384-point k-mesh for the optics, 77 bands, k·p interpolation between the k-points): 3.9 min on 4 vCPUs (AMD EPYC)."]}}